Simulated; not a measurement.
{"fragment": "SiCH3", "formula": "SiCH3", "face": "tetragonal MoSi₂(112)", "about": "Part of a network of reactions for the thermal atomic layer deposition of MoSi2 on itself. The slab was cut from the crystal at rev-vdW-DF2's lattice (a = 3.215, c = 7.867 Å), and is 8.3 Å thick, with its lowest 57% of atoms held and Si outermost. In rev-vdW-DF2 it had the lowest surface energy of 19 endings of 9 low-index faces that aren't polar, each in its smallest cell, at chemical potentials midway between those of the film's equilibria with its two neighbouring solids. In rev-vdW-DF2's tests of this slab with Cl, CO and an adatom, a finer k-mesh than the energies' moved an energy of adsorption by up to 0.02 eV (1.8%), a wider cell (where the site was the same) by 0.03 eV (2.3%), and more held layers by 0.09 eV (7.4%), where the percentages are of those energies' mean size. Its outer atoms shift off their symmetric places, in patterns that lie within 0.02 eV a cell of one another. The film is taken to be this form of the crystal, though it may grow in another, or be amorphous.", "method": "Plane-wave PAW DFT. rev-vdW-DF2 made the structures and vibrations, from starts that learned potentials proposed, and r²SCAN+rVV10, optB88-vdW and RPBE are single points on those structures. optB88-vdW is close kin to rev-vdW-DF2, so their agreement shows little, and RPBE has no dispersion, so it binds large fragments too weakly. A star marks what is adsorbed. Each fragment is alone in its cell on a clean face, where a film that grows is crowded and rough. Energies are electronic, with no zero-point energy unless they say so. The slab is Mo24Si60, with its lowest 48 atoms held, in a cell of 1.24 nm² by 25 Å, with a dipole correction. Its k-mesh is 2×2 shifted for structures and 3×3 for energies, which are extrapolated from a Gaussian smearing of 0.2 eV. Each energy had a search for lower electronic states. rev-vdW-DF2's also tested for a magnet, and the other methods have spin only where it found one. Free molecules and solids were relaxed in rev-vdW-DF2 too, in cells and meshes of their own, and each method has one cutoff for them and the slab. Atoms count as bonded within 1.22 times the sum of their covalent radii plus 0.1 Å, and hollows of different stacking aren't told apart. Wavenumbers are with the slab held still, so by the reduced mass the stretch of a bond to one of its atoms is too low, by up to about half where that atom is much the lighter.", "search": "The learned potential PET-MAD relaxed 40 starts, which were made by docking it at random sites. It then tried 16 changes to the lowest. Another learned potential relaxed 96 more starts. DFT relaxed 5 of the proposed structures.", "known_errors": ["Against 9 binding energies of H, O and small molecules on Ru, Rh and Ir, derived from measurements, the mean absolute error was 0.33 eV (29% of the mean size) in rev-vdW-DF2, 0.49 (43%) in r²SCAN+rVV10, 0.33 (29%) in optB88-vdW and 0.29 (25%) in RPBE. In rev-vdW-DF2, all of them were too strong. RPBE's error is mostly that of NH₃ and two alkanes, which it binds too weakly or not at all. In rev-vdW-DF2, 7 differences between them of over 0.2 eV (0.61 on average) were 25% off, and 100% had the right sign. So rev-vdW-DF2 missed our pass mark (0.2 eV and 25%, with differences under 50% off and 85% right in sign). Trends between faces are barely tested. No measured case had a halogen, a precursor or a large ligand, or was on Mo or a compound.", "A random 75 early fragments were searched again, about three times as hard and from another seed. In rev-vdW-DF2 that found a state over 0.1 eV lower (3% of a mean formation energy) in 6 of them, by at most 0.8 eV. The larger ones among them had had about 50 to 65 starts on PET-MAD, where later ones have 112."], "formation_energy_eV": {"reaction": "CH4(g) + SiH4(g) → SiCH3* + 2.5 H2(g)", "rev-vdW-DF2": -0.17, "r²SCAN+rVV10": -0.19, "optB88-vdW": -0.01, "RPBE": 0.34, "range": "0.53 eV, 299% of their mean size (0.18 eV without RPBE)", "signs": "differ, but only by RPBE's"}, "in_rev-vdW-DF2": {"bonded": "Si to 1 Mo and 4 Si", "bonds_to_the_slab_Å": {"Si5–Si(s)": [2.38, 2.48, 2.55, 2.61], "Si5–Mo(s)": [2.67]}, "own_bonds_Å": {"C1–H2": 1.1, "C1–H3": 1.1, "C1–H4": 1.1, "C1–Si5": 1.89}, "bader_charge_e": 0.07, "bader_charges_e": {"C1": -0.7, "H2": 0.03, "H3": 0.03, "H4": 0.03, "Si5": 0.67}, "work_function_eV": {"clean": 4.58, "with_it": 4.33}, "d_band_centre_of_the_bonded_atoms_when_clean_eV": -0.28, "largest_move_of_a_slab_atom_Å": 0.64, "wavenumbers_cm-1": "111 119 126 185 221 236 675 752 761 1210 1389 1399 2941 3025 3037", "poses_and_their_eV_above_it_on_the_structures_mesh": [["Si to 1 Mo and 4 Si", 0.0], ["Si to 1 Mo and 4 Si", 0.03], ["Si to 1 Mo and 2 Si", 0.03]], "structure_Å": "C1 0.00 0.00 2.38; H2 -0.71 -0.66 2.89; H3 -0.01 0.99 2.86; H4 1.01 -0.43 2.44; Si5 -0.53 0.21 0.58; Si(s) -0.02 -0.24 -1.82; Mo(s) -0.82 2.21 -1.17; Si(s) -1.70 -1.81 -0.45; Si(s) 1.58 1.38 -0.43; Si(s) -2.74 0.93 0.10"}, "doubts": ["Some of these results are doubtful; see the notes after them."], "notes_on_the_results": {"doubts": ["It moves distant atoms of the slab by up to 0.42 Å, so its energy may include a change of the face itself."]}, "run_times": ["a search for a fragment's poses with the learned potential PET-MAD (89 atoms): 188 s on 16 vCPUs (AMD EPYC).", "relaxations with a learned potential, and not DFT (89 atoms): 10 s on one shared H100.", "rev-vdW-DF2 relaxation of a slab, 6 runs (84 to 89 atoms): 23 to 177 s each on 16 vCPUs (AMD EPYC).", "rev-vdW-DF2 single point on a slab, with a search for lower electronic states, 4 runs (84 to 89 atoms): 16 to 284 s each on 16 vCPUs (AMD EPYC).", "r²SCAN+rVV10 single point on a slab, with a search for lower electronic states, 2 runs (84 to 89 atoms): 92 to 144 s each on 16 vCPUs (AMD EPYC, Intel Xeon).", "optB88-vdW single point on a slab, with a search for lower electronic states, 2 runs (84 to 89 atoms): 29 to 66 s each on 16 vCPUs (AMD EPYC).", "RPBE single point on a slab, with a search for lower electronic states, 2 runs (84 to 89 atoms): 38 to 41 s each on 16 vCPUs (AMD EPYC).", "rev-vdW-DF2 force constants of an adsorbate by finite differences in the DFT code (89 atoms): 574 s on 16 vCPUs (AMD EPYC)."]}